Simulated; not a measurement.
{"series": "Loss of NCMe from In(NCMe)Z3 as a neutral molecule, in the gas", "what_changes": "the ligand Z, which stays", "about": "These values are gathered from the members' own records, and the series may have further members that aren't given here. A pair of members is compared in the methods that have both. The methods disagree on it if two put it in opposite orders, each by more than any stated margin, and it's otherwise too close to tell if one is within that margin. Signs are counted likewise. A percentage is null where the mean size is within the margin. Agreement between methods doesn't show that they're right.", "quantities": [{"quantity": "the reaction's enthalpy at 298 K, in kJ/mol", "methods_and_checks": ["Single points, in Gaussian bases, on PBE0-D3(BJ) structures, with shared vibrational and spin–orbit terms. CCSD(T) is in a triple-zeta basis, with MP2's correction to quadruple zeta. A member may never have been made. The check that follows covers only the members that are marked as within it. On 25 measured binding enthalpies of neutral ligands (mostly CO on transition metals, and amines and ethers on group 13), ωB97M-V is off by a mean of 13 kJ/mol (12%), and misses the marks that were set beforehand."], "members": [{"member": "InH3(NCMe) (Z = H)", "note": "It's within the check. ", "ωB97M-V": 50.3, "PBE0-D3(BJ)": 50.4, "r²SCAN-D4": 54.4, "ωB97M(2)": 52.8, "CCSD(T)": 50.8}, {"member": "InMe3(NCMe) (Z = Me)", "note": "It's within the check. ", "ωB97M-V": 41.9, "PBE0-D3(BJ)": 39.5, "r²SCAN-D4": 43.1, "ωB97M(2)": 43.6, "CCSD(T)": 43.0}, {"member": "InF3(NCMe) (Z = F)", "note": "It's within the check. ", "ωB97M-V": 105.8, "PBE0-D3(BJ)": 104.0, "r²SCAN-D4": 106.6, "ωB97M(2)": 107.1, "CCSD(T)": 107.5}, {"member": "InCl3(NCMe) (Z = Cl)", "note": "It's within the check. ", "ωB97M-V": 87.7, "PBE0-D3(BJ)": 85.2, "r²SCAN-D4": 88.6, "ωB97M(2)": 89.8, "CCSD(T)": 87.5}, {"member": "InBr3(NCMe) (Z = Br)", "note": "It's within the check. ", "ωB97M-V": 79.3, "PBE0-D3(BJ)": 76.4, "r²SCAN-D4": 79.2, "ωB97M(2)": 81.7, "CCSD(T)": 79.7}], "agreement": {"margin": 4.0, "all methods": {"on_each_member's_sign": {"agree": 5, "disagree": 0}, "on_each_pair's_order": {"agree": 10, "disagree": 0}}, "PBE0-D3(BJ) against ωB97M-V": {"on_each_member's_sign": {"agree": 5, "disagree": 0}, "on_each_pair's_order": {"agree": 10, "disagree": 0}, "mean_difference": -1.9, "mean_absolute_difference_as_percent_of_the_mean_size": 2.7, "mean_absolute_difference_in_changes_between_members_as_percent_of_their_mean_size": 4.1}, "r²SCAN-D4 against ωB97M-V": {"on_each_member's_sign": {"agree": 5, "disagree": 0}, "on_each_pair's_order": {"agree": 10, "disagree": 0}, "mean_difference": 1.38, "mean_absolute_difference_as_percent_of_the_mean_size": 1.9, "mean_absolute_difference_in_changes_between_members_as_percent_of_their_mean_size": 5.3}, "ωB97M(2) against ωB97M-V": {"on_each_member's_sign": {"agree": 5, "disagree": 0}, "on_each_pair's_order": {"agree": 10, "disagree": 0}, "mean_difference": 2.0, "mean_absolute_difference_as_percent_of_the_mean_size": 2.7, "mean_absolute_difference_in_changes_between_members_as_percent_of_their_mean_size": 1.9}, "CCSD(T) against ωB97M-V": {"on_each_member's_sign": {"agree": 5, "disagree": 0}, "on_each_pair's_order": {"agree": 10, "disagree": 0}, "mean_difference": 0.7, "mean_absolute_difference_as_percent_of_the_mean_size": 1.1, "mean_absolute_difference_in_changes_between_members_as_percent_of_their_mean_size": 2.7}}}, {"quantity": "the length of the bond that breaks, in Å", "methods_and_checks": ["Relaxed in PBE0-D3(BJ), in the DFT code. On 33 measured gas-phase bond lengths, PBE0-D3(BJ) is off by a mean of 0.009 Å (0.5%), and passes the marks that were set beforehand."], "members": [{"member": "InH3(NCMe) (Z = H)", "PBE0-D3(BJ)": 2.409}, {"member": "InMe3(NCMe) (Z = Me)", "PBE0-D3(BJ)": 2.475}, {"member": "InF3(NCMe) (Z = F)", "PBE0-D3(BJ)": 2.263}, {"member": "InCl3(NCMe) (Z = Cl)", "PBE0-D3(BJ)": 2.289}, {"member": "InBr3(NCMe) (Z = Br)", "PBE0-D3(BJ)": 2.304}]}]}